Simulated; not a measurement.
{"formula": "Al5C3N", "space_group": "P6_3/mmc", "property": "lattice thermal conductivity", "of": {"temperature_K": 300}, "method": {"name": "the phonons' Boltzmann equation with three-phonon, four-phonon and isotope scattering, and wave-like tunnelling between branches, on forces from r²SCAN", "program": "The DFT code, phono3py 4.13 and FourPhonon 1.3, with our own scripts for the force constants", "known_error": "In our test of r²SCAN near 300 K on 44 crystals that are bonded in three dimensions, it lay typically 13% above single crystals' measured values and 50% above polycrystals', and one in ten was off by a factor of 2."}, "notes": ["The conductivity is a mean over directions, for the perfect lattice as it is at 0 K, whether or not that survives to this temperature.", "The force constants were fitted to the forces in 52 randomly displaced supercells, with Born charges found by perturbation theory with r²SCAN.", "The strongest bonds set the cubic forces' share, which says little of a loosely held atom.", "The carriers' medians are weighted by the heat that each mode carries, and that of the free path needn't be the product of the other two. These medians follow whichever modes still carry the heat, so more scattering can raise them.", "Branches are counted from the lowest at each wavevector.", "The phonons' mesh has 363 wavevectors, and a listed mode's share of the heat is that of all its equivalent wavevectors together. The modes nearest Γ also stand for the longer waves that the mesh misses, so their shares, and those of the lowest frequencies, depend on the mesh.", "Tunnelling between branches is in the conductivity, and is left out of the shares of the heat and of the medians.", "The crystal is taken as perfectly ordered, and any mixing of its elements on one kind of site, as in a solid solution, would usually lower the conductivity, and greatly if their masses differ widely.", "An element's sites are numbered in the order in which the structure lists them.", "Wavevectors q are in the reciprocal axes of the conventional cell.", "The remaining notes are on the crystal's structure and ground state.", "A measured crystal that otherwise matches it is reported with a distortion to a lower symmetry, which the calculated one lacks.", "The gap in r²SCAN is typically 20 to 30% too narrow, by our tests."], "values": {"conductivity_W_per_m_K": 17, "conductivity_by_axis_W_per_m_K": {"a": 17, "b": 17, "c": 15}, "isotopically_pure_conductivity_W_per_m_K": 17, "conductivity_in_100_nm_grains_W_per_m_K": 11, "conductivity_by_axis_within_one_100_nm_grain_W_per_m_K": {"a": 12, "b": 12, "c": 8.8}, "frequency_below_which_heat_is_carried_in_100_nm_grains_cm-1": {"50%": 211, "90%": 420}, "percent_of_heat_by_the_lowest_three_branches_in_100_nm_grains": 20, "lattice_thermal_diffusivity_mm2_per_s": 6.8, "isochoric_heat_capacity_MJ_per_m3_K": 2.43, "heat_carriers": {"median_free_path_nm": 29, "median_speed_km_per_s": 5.4, "median_lifetime_ps": 5.5, "percent_of_heat_capacity_that_carries_half_the_heat": 1.5}, "frequency_below_which_heat_is_carried_cm-1": {"50%": 154, "90%": 392}, "percent_of_heat_by_frequency_cm-1": {"0 to 50": 8, "50 to 100": 20, "100 to 150": 21, "150 to 200": 14, "200 to 250": 8, "250 to 300": 5, "300 to 350": 10, "350 to 400": 6, "400 to 450": 4, "over 450": 5}, "percent_of_heat_by_branch": {"1": 14, "2": 11, "3": 8, "4": 10, "5": 9, "6": 2, "7 to 54": 46}, "modes_that_carry_the_most_heat": [{"branch": 5, "at": "q = (1/11, 0, 1/3)", "equivalent_wavevectors": 12, "frequency_cm-1": 123, "speed_km_per_s": 9.7, "lifetime_ps": 9.7, "percent_of_heat": 6.9}, {"branch": 1, "at": "q = (1/11, 0, 1/3)", "equivalent_wavevectors": 12, "frequency_cm-1": 70, "speed_km_per_s": 5.6, "lifetime_ps": 19, "percent_of_heat": 4.6}, {"branch": 2, "at": "q = (1/11, 0, 0)", "equivalent_wavevectors": 6, "frequency_cm-1": 68, "speed_km_per_s": 6.3, "lifetime_ps": 23, "percent_of_heat": 4.3}, {"branch": 1, "at": "q = (0, 0, 1/3)", "equivalent_wavevectors": 2, "frequency_cm-1": 35, "speed_km_per_s": 6.4, "lifetime_ps": 140, "percent_of_heat": 4.0}, {"branch": 2, "at": "q = (0, 0, 1/3)", "equivalent_wavevectors": 2, "frequency_cm-1": 35, "speed_km_per_s": 6.4, "lifetime_ps": 140, "percent_of_heat": 4.0}, {"branch": 4, "at": "q = (1/11, 0, 0)", "equivalent_wavevectors": 6, "frequency_cm-1": 109, "speed_km_per_s": 9.5, "lifetime_ps": 8.0, "percent_of_heat": 3.4}, {"branch": 1, "at": "q = (1/11, 0, 0)", "equivalent_wavevectors": 6, "frequency_cm-1": 61, "speed_km_per_s": 5.4, "lifetime_ps": 21, "percent_of_heat": 2.9}, {"branch": 9, "at": "q = (1/11, 1/11, 1/3)", "equivalent_wavevectors": 12, "frequency_cm-1": 194, "speed_km_per_s": 8.6, "lifetime_ps": 6.3, "percent_of_heat": 2.4}], "heat_capacity_weighted_anharmonic_linewidth_percent_of_frequency": 2.7, "that_linewidth_without_four_phonon_scattering_percent": 1.5, "cubic_forces_at_classical_thermal_displacements_percent_of_harmonic": 12, "four_phonon_percent_of_heat_carrying_phonons_scattering": 4, "tunnelling_percent_of_conductivity": 4}, "structure": {"cell": {"a": 3.328, "c": 20.805}, "sites": [["Al", "2c", "1/3", "2/3", 0.25], ["Al", "4e", 0, 0, 0.1541], ["Al", "4f", "1/3", "2/3", 0.0479], ["C", "2a", 0, 0, 0], ["C", "4f", "1/3", "2/3", 0.1401], ["N", "2b", 0, 0, 0.25]], "relaxed_in": "r²SCAN", "starting_structure": "a calculated one from the Alexandria database"}, "ground_state": {"method": "r²SCAN", "program": "dft", "energy_above_hull_meV_per_atom": 47, "magnetic_order": "none"}, "notes_on_the_results": {"notes": ["The conductivity would be 6% higher without four-phonon scattering, and unchanged in the relaxation-time approximation.", "Our own correction for the longest sound waves, which phono3py's mesh samples poorly, gives 10% of the conductivity.", "The grains' walls are taken to scatter every phonon. The conductivity in grains includes 0.61 W/(m K) of tunnelling, which was calculated again with the walls' scattering added to the modes' widths. The values by axis within one grain include tunnelling.", "Tunnelling isn't calculated again for the mean values without four-phonon scattering and with one isotope of each element, but is held at 0.60 W/(m K).", "By the fitted force constants, the lowest optical mode at Γ is 91 cm⁻¹, moving the atoms mostly perpendicular to c, with 70% of its kinetic energy on Al (42% on Al2 and 24% on Al1), 18% on C (18% on C2) and 12% on N; and the lowest mode of the waves that double the cell, at A, is 52 cm⁻¹, moving the atoms mostly perpendicular to c, with 73% of its kinetic energy on Al (30% on Al2 and 27% on Al3) and 19% on C (13% on C2). A mode can be low because its atoms are heavy, so these shares needn't show which atom is held most loosely.", "A separate calculation of its harmonic spectrum, by frozen waves, found no imaginary mode at its own wavevectors."]}, "run_times": {"this_property": ["Drawing of randomly displaced supercells: 2 s on 4 vCPUs (AMD EPYC).", "r²SCAN single point, 56 runs: from 4 s (72 atoms, 9 k-points) to 18 s (90 atoms, 24 k-points) on 16 vCPUs (AMD EPYC), summing to 8.1 min.", "r²SCAN DFPT permittivity and Born charges with their ground state (18 atoms, 128 k-points, further k-points of its own for the field's response): 13 s on 16 vCPUs (AMD EPYC).", "phono3py and FourPhonon, phonon Boltzmann transport with three-phonon scattering and randomly sampled four-phonon processes, after a fit of force constants to given forces (18 atoms, 363 three-phonon q-points): 5.0 min on 16 vCPUs (AMD EPYC).", "Together these used 3.6 vCPU-hours."]}}